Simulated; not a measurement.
{"material": "amorphous Ge₃₂Te₆₀Se₈", "nominal_atomic_percent": {"Ge": 32.0, "Se": 8.0, "Te": 60.0}, "how_its_cells_were_made": "A learned potential (a NEP) cooled 6 melts of about 100 atoms (starting temperature 1200 K) at 0.7 K/ps, under 0.3 GPa, and another, PET-MAD, annealed them. VASP, in r²SCAN+rVV10 without spin, then relaxed each glass's atoms and volume at 0 K. The melts were cooled under a load, which was chosen to bring six trial glasses near their measured densities. So fast a quench leaves more disorder than a real glass has, and the composition may really crystallise or unmix.", "cell": "Number 1 of 6. One cell's values scatter about the glass's.", "atoms_in_the_cell": {"Ge": 32, "Se": 8, "Te": 60}, "structure": {"method": "A learned potential's quench, last relaxed in r²SCAN+rVV10 by our DFT code.", "cubic_cell_side_angstrom": 14.871, "positions_angstrom": {"Ge": [[14.53, 10.0, 4.61], [9.08, 4.68, 5.35], [6.7, 14.81, 4.51], [9.69, 0.19, 9.89], [9.39, 10.03, 0.02], [13.81, 13.95, 6.53], [0.63, 3.04, 11.57], [1.03, 2.74, 6.59], [0.36, 1.11, 9.96], [11.04, 9.49, 3.47], [0.84, 7.94, 12.7], [9.84, 8.18, 6.48], [0.05, 13.49, 10.28], [9.05, 10.85, 9.7], [13.07, 4.04, 9.34], [6.23, 9.24, 4.01], [8.32, 0.97, 13.45], [6.34, 10.22, 6.41], [2.49, 11.68, 13.03], [9.74, 7.76, 12.0], [12.08, 11.15, 11.51], [6.38, 1.08, 8.32], [4.72, 1.83, 14.35], [4.36, 12.44, 3.48], [14.51, 9.44, 1.99], [2.88, 13.57, 1.7], [0.22, 11.88, 13.98], [5.69, 6.49, 6.64], [2.55, 10.34, 6.65], [7.29, 7.82, 12.27], [6.65, 3.76, 11.4], [2.11, 10.31, 9.7]], "Se": [[9.08, 8.32, 4.1], [8.65, 10.37, 7.13], [8.11, 6.21, 7.03], [10.29, 0.45, 12.3], [2.78, 9.47, 12.05], [10.61, 8.09, 14.21], [13.54, 4.38, 11.66], [10.74, 8.99, 10.22]], "Te": [[14.41, 4.03, 1.97], [4.38, 2.42, 11.24], [4.17, 5.76, 13.51], [2.31, 1.16, 8.2], [0.24, 4.84, 7.95], [8.31, 4.86, 2.84], [4.63, 4.52, 7.93], [6.16, 6.24, 10.5], [0.33, 2.07, 13.95], [10.27, 5.29, 11.65], [2.63, 4.77, 11.13], [2.38, 0.24, 14.01], [3.59, 3.98, 0.6], [3.55, 10.0, 4.04], [2.56, 4.03, 4.87], [14.73, 7.79, 10.21], [13.6, 13.52, 12.62], [11.15, 2.71, 0.01], [4.96, 8.58, 8.02], [1.71, 7.79, 1.56], [10.99, 5.44, 8.83], [0.78, 8.3, 6.22], [12.59, 7.66, 2.55], [11.45, 1.21, 3.64], [11.61, 5.08, 5.72], [5.13, 0.77, 2.0], [0.28, 6.04, 0.02], [5.27, 6.6, 4.13], [11.2, 12.54, 9.33], [8.18, 2.77, 9.53], [7.64, 3.47, 13.86], [3.98, 14.05, 5.54], [13.87, 9.6, 13.86], [8.35, 14.77, 6.82], [7.02, 9.35, 1.03], [8.74, 11.64, 12.86], [5.1, 12.29, 7.51], [0.38, 12.39, 1.66], [11.03, 4.55, 2.06], [2.55, 0.99, 3.16], [6.41, 10.28, 12.13], [10.73, 11.46, 1.76], [8.66, 1.21, 2.74], [14.25, 10.51, 9.65], [5.78, 2.76, 6.16], [4.33, 12.14, 14.74], [12.47, 0.48, 1.13], [6.86, 6.84, 14.74], [7.4, 13.55, 10.24], [14.45, 1.24, 5.0], [6.1, 0.04, 12.29], [0.87, 12.28, 5.22], [11.79, 13.35, 4.76], [12.12, 10.45, 5.69], [9.9, 2.27, 6.31], [8.21, 14.29, 0.74], [2.66, 12.92, 10.71], [12.85, 1.48, 8.92], [7.0, 12.27, 3.53], [0.24, 5.39, 4.2]]}}, "density": {"method": "The volume that VASP's r²SCAN+rVV10 gave after the learned potential's quench.", "known_error": "It was about 4% under the measured density in 32 chalcogenide glasses and films.", "g_per_cm3": 5.36}, "thermal_conductivity": {"method": "Calculated by the harmonic theory of Allen and Feldman, in r²SCAN+rVV10 without spin, by our plane-wave PAW DFT code. That relaxed the cell's atoms again at its volume, to 0.003 eV/Å, and found its force constants by perturbation theory, at 300 eV and Γ. They were interpolated to 4×4×4 wavevectors. The long-ranged forces of the Born charges are left out in this cell, where the filled and empty levels at that k-point, which may be a defect's, lie within 0.5 eV, and the levels there are smeared by 0.05 eV. A mode's diffusivity sums its couplings to the others by the heat flux, and we gave that sum's delta function a Gaussian's standard deviation of 0.29 meV, which is four spacings of the lower half of the modes. The modes have Bose–Einstein statistics, and the structure is frozen at every temperature. Anharmonicity, the long free paths of sound waves, any electrons' heat and a film's interfaces are left out.", "known_error": "It usually reads low, and it failed its check on changes. For about 35 chalcogenide glasses and films at room temperature, it gave a median of about 0.75 of the measured value, and 0.6 to 1.15 for eight in ten. Most bulk selenides read about 0.7, as did Ge₂Sb₂Te₅, the best-measured film, while one laboratory's films and two Te-rich glasses mostly read high. It followed the changes among bulk Ge–Ga–Se glasses, but among like tellurides it did worse than assuming none. Other temperatures are unchecked, and many such glasses soften or crystallise below 600 K.", "at_300_k_w_per_m_k": 0.129, "along_x_y_and_z_at_300_k_w_per_m_k": [0.12, 0.137, 0.129], "by_temperature_w_per_m_k": {"100 K": 0.121, "150 K": 0.126, "200 K": 0.127, "250 K": 0.128, "300 K": 0.129, "400 K": 0.129, "500 K": 0.129, "600 K": 0.129}}, "run_times": ["r²SCAN+rVV10 relaxation, perturbation theory and Allen–Feldman sums in our DFT code (100 atoms): 3,085 s on 16 vCPUs (AMD EPYC)."]}